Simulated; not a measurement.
{"formula": "V2CAs", "space_group": "P6_3/mmc", "property": "sound speeds, the Debye temperature, and rough estimates of the thermal conductivity", "method": {"name": "Christoffel's equation for sound, starting from the crystal as relaxed in LAK", "program": "VASP 6.6.1", "run_in": "LAK", "by_quantity": ["Debye temperature, longitudinal speed of sound, transverse speed of sound: LAK, from the elastic constants"], "in_general": "The elastic constants, from strained cells in the ground state's own method, give the speeds and the Debye temperature. Cahill's model gives the conductivity of a glass, and Slack's formula a rough one for the crystal, with no scattering calculated and the anharmonicity guessed from Poisson's ratio. In our test on 51 measured crystals, with r²SCAN's elastic constants, Slack's was typically off by a factor of 2.6, either way. The ground state's own program gives the stresses. Our own scripts fit the elastic constants to them, and apply the published formulas."}, "values": {"longitudinal_sound_speed_of_a_polycrystal_in_km/s": 7.61, "shear_sound_speed_of_a_polycrystal_in_km/s": 4.44, "Debye_mean_of_the_sound_speeds_in_km/s": 4.9, "highest_sound_speed_in_any_direction_in_km/s": 8.02, "lowest_sound_speed_in_any_direction_in_km/s": 3.87, "acoustic_impedance_of_a_polycrystal_in_MRayl": 49.6, "Debye_temperature_from_the_elastic_constants_in_K": 637, "least_lattice_thermal_conductivity_at_300_K_by_Cahill's_model_in_W/(m_K)": 1.35, "lattice_thermal_conductivity_at_300_K_by_Slack's_formula_in_W/(m_K)": null}, "structure": {"cell": {"a": 3.127, "c": 11.352}, "sites": [["V", "4f", "1/3", "2/3", 0.5917], ["C", "2a", 0, 0, 0], ["As", "2c", "1/3", "2/3", 0.25]], "relaxed_in": "LAK", "starting_structure": "a calculated one from the Materials Project"}, "notes_on_the_results": {"notes": ["Sound, from the elastic constants by VASP's LAK: in a polycrystal 7.61 km/s lengthwise and 4.44 in shear, from a bulk modulus of 206 GPa, a shear modulus of 129 GPa and a density of 6.52 g/cm³. Its acoustic impedance is 49.6 MRayl.", "The three waves' speeds in km/s are 7.23, 5.14 and 4.17 along a; 7.30, 5.14 and 5.14 along c. Over all directions they range from 3.87 to 8.02.", "Debye temperature: 637 K, from a mean speed of 4.90 km/s, which is over the single crystal's directions and weights the slowest waves most.", "Cahill's model gives 1.35 W/(m K) at 300 K for the conductivity that its lattice would have as a glass, which is roughly the least that it could have.", "In LAK it is a metal, whose electrons carry and scatter heat, so Slack's estimate is left out."]}, "run_times": {"this_calculation": ["The learned potential PET-OMat, finite-difference Hessian to precondition DFT's relaxation, 4 runs (8 atoms): 9 s each on 4 vCPUs (Intel Xeon), summing to 36 s.", "VASP, LAK relaxation in a fixed cell for the elastic constants, 2 runs (8 atoms, 2,904 k-points, 3 steps): 9.8 to 17 min each on 16 vCPUs (Intel Xeon).", "VASP, LAK relaxation in a fixed cell for the elastic constants, 2 runs (8 atoms, 2,904 k-points, 4 steps): 26 to 50 min each on 32 vCPUs (AMD EPYC).", "Together these used 48 vCPU-hours."]}}